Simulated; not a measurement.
{"material": "amorphous SiO₂/largely crystalline HfO₂ with an oxide layer of 50% La and 50% Y", "family": "dipole layers between amorphous silica and largely crystalline hafnia", "design": {"dopant": "Y", "codopant": "La", "share": 50}, "added_cations_1e14_per_cm2": {"La": 3.63, "Y": 3.63}, "method": "Learned potentials made this structure. NEP89 quenched the two films, and PET-MAD relaxed them, and then, with every mass set to 25 u, melted the middle of the stack at 5000 K, held it at 3200 K for 4.5 ps, cooled it to 1400 K in 9 ps and then to 100 K, and relaxed it. r²SCAN at 500 eV (PAW, Γ point, dipole correction) then relaxed it for up to 12 steps, towards 0.12 eV/Å. Atoms tagged 0 stayed where the potentials put them, and those tagged 2 moved as one body. The undoped stacks' and crystalline oxides' values were calculated beforehand in the DFT code, with the same PAW files. A threshold shift is the vacuum step of a blank, which is the same stack with a layer of HfO₂, less this stack's.", "check_against_measurements": "This method missed its check: for six elements, differences between mean shifts were 0.32 V off, where 0.25 was allowed and predicting no change gives 0.44. That supports a large change's direction, and not its size. The other quantities are unchecked. Measured with Y alone, in other stacks: −0.14 V for 0.1 nm of its oxide, and −0.22 V for 0.7 nm (Zheng et al., IEEE Transactions on Electron Devices, 2022).", "limits": "There is no silicon channel, gate metal or fixed charge, and the layer was put at the interface by hand. The potentials have no explicit long-range electrostatics. PET-MAD's energies favour large dipoles more than r²SCAN's do, so it probably exaggerates differences between layers. The slab's free faces can set its gap. The melt's height is fixed by an assumed volume for each oxide, which the added thickness mostly repeats.", "note": "This is one small glass. Its step scatters from glass to glass by 0.6 to 1.2 V, depending on the layer, so only the mean of many is a prediction. A state's shares are as the DFT code divides it among the atoms, and another division would give other shares.", "zero_of_the_shifts": "The blank only adds HfO₂ to HfO₂, which should shift nothing, yet its vacuum step lies 0.26 ± 0.05 V from that of the stack with no layer, for an unknown cause. So the zero of these shifts is unsure by about that much, and those from the blank were mostly more negative than the measured ones.", "threshold_shift_of_all_cells_V": {"mean": -0.47, "standard_error": 0.073, "cells": 127, "mean_from_the_stack_with_no_layer": -0.209}, "r2SCAN": {"vacuum_step_hafnia_less_silica_eV": -1.08, "slab_gap_eV": 4.409, "highest_filled_state_shares": {"O": 0.95, "Si": 0.0, "Hf": 0.05, "La": 0.0, "Y": 0.0}, "lowest_empty_state_shares": {"O": 0.4, "Si": 0.0, "Hf": 0.57, "La": 0.02, "Y": 0.0}, "threshold_shift_V": -0.923, "largest_force_left_eV_per_angstrom": 0.065, "dopants": {"La": {"effective_coordination_number": 4.99, "oxygen_bond_angstrom": 2.409, "share_of_its_oxygens_on_Si": 0.48, "share_of_its_oxygens_on_Hf": 0.67}, "Y": {"effective_coordination_number": 5.32, "oxygen_bond_angstrom": 2.272, "share_of_its_oxygens_on_Si": 0.62, "share_of_its_oxygens_on_Hf": 0.38}}, "Si_O_Si_bridges": 39, "oxygens_on_one_Si": 17, "O_O_bonds": 0}, "structure_from_the_learned_potentials": {"cell_angstrom": [10.5, 10.5, 30.0], "elements": "O O Si O Si Si Si O O O O Si O O O O O O O Si O Si O Si O Si Si O O Si O Si O O O O O Si O O Si O Si Si O O Si O O O O Si Si O O O Si O Si O O O O O O O O Si O Si Si O Hf O O Hf O Hf O O Hf O Hf O O O O O Hf Hf O O Hf O O O O Hf O O Hf O O O O O O O Hf Hf O O O O Hf O Hf O Hf Hf O O Hf Hf Hf O O Hf O O Hf O Hf O O O O Hf O Hf O O O O O O La O Y O O O Y La La O La O Y O O O O Y", "tags": "01110001101101101001010101101101101111000100010111111011000110001001110122111111122221211221121121211211112212212122222112221121222221112211212111111111111111111111", "positions_angstrom": [[1.367, 3.552, 9.16], [0.001, 2.036, 12.233], [6.807, 4.967, 9.713], [6.868, 5.159, 12.985], [2.68, 0.043, 7.365], [1.785, 3.06, 7.663], [7.221, 2.867, 6.048], [4.008, 9.562, 12.764], [8.941, 8.604, 10.909], [1.906, 1.447, 7.596], [6.31, 8.931, 11.319], [4.891, 8.497, 11.902], [5.672, 4.278, 8.752], [1.878, 6.478, 13.226], [5.09, 7.187, 12.861], [3.459, 10.0, 8.711], [4.408, 4.678, 13.027], [0.466, 3.497, 6.738], [2.461, 7.602, 8.69], [8.258, 1.322, 15.765], [6.526, 1.433, 5.647], [1.609, 6.067, 11.708], [8.234, 2.994, 7.401], [7.674, 9.582, 10.69], [9.153, 5.465, 6.671], [5.456, 5.65, 12.329], [7.578, 0.963, 13.01], [6.089, 9.77, 6.881], [8.002, 0.435, 11.54], [4.704, 0.029, 13.912], [8.081, 5.749, 8.989], [0.091, 8.689, 10.938], [0.766, 9.576, 12.051], [5.876, 3.805, 6.261], [9.986, 9.458, 16.023], [0.596, 7.11, 11.012], [5.843, 5.839, 10.742], [2.066, 3.822, 10.603], [10.291, 7.312, 7.984], [7.688, 7.738, 7.459], [4.943, 3.433, 7.572], [8.52, 0.625, 14.299], [8.811, 6.591, 7.792], [9.366, 3.856, 6.518], [3.839, 0.305, 6.217], [3.779, 8.165, 10.799], [5.399, 0.698, 6.613], [2.667, 2.549, 11.289], [9.218, 4.321, 12.945], [4.801, 9.545, 15.174], [2.734, 5.354, 10.722], [0.115, 3.486, 12.798], [7.762, 3.99, 12.343], [5.242, 8.067, 8.671], [7.58, 3.935, 10.735], [1.026, 0.813, 14.64], [3.756, 8.474, 9.242], [8.5, 3.417, 5.129], [6.584, 8.789, 8.049], [1.928, 8.909, 15.408], [0.802, 4.495, 11.608], [1.533, 9.385, 7.068], [3.312, 3.668, 7.362], [7.314, 9.8, 9.097], [6.245, 4.683, 15.941], [0.505, 9.265, 9.461], [5.182, 1.82, 7.804], [9.509, 8.52, 17.258], [7.24, 2.572, 12.961], [0.96, 10.145, 15.758], [1.046, 8.33, 8.247], [8.221, 0.599, 17.287], [8.33, 9.664, 23.337], [4.832, 0.6, 24.864], [8.088, 7.213, 20.605], [4.165, 6.489, 18.298], [9.801, 9.169, 18.79], [6.483, 8.481, 20.73], [5.282, 7.313, 16.803], [4.897, 4.405, 21.289], [8.553, 0.36, 19.346], [10.077, 5.532, 23.055], [1.325, 4.413, 23.341], [3.08, 0.276, 23.052], [3.078, 5.524, 23.046], [2.614, 6.041, 19.859], [10.08, 0.281, 23.044], [10.412, 1.152, 19.906], [3.25, 7.903, 20.748], [6.58, 7.0, 24.437], [1.328, 0.598, 24.865], [9.993, 4.155, 19.079], [0.981, 5.753, 18.208], [1.325, 3.04, 24.815], [1.393, 9.024, 21.042], [6.757, 9.829, 19.311], [4.825, 3.042, 24.819], [10.029, 2.974, 20.704], [3.077, 2.998, 22.859], [6.877, 4.427, 19.306], [7.16, 6.522, 16.235], [8.327, 5.852, 24.871], [4.3, 4.549, 18.635], [8.48, 9.652, 21.162], [10.41, 6.598, 19.776], [6.672, 1.827, 15.714], [10.078, 8.255, 22.858], [6.579, 8.253, 22.854], [6.167, 2.972, 20.442], [10.079, 7.002, 24.443], [4.829, 5.85, 24.86], [4.252, 2.222, 20.174], [10.08, 3.005, 22.857], [8.54, 4.332, 21.28], [3.08, 6.997, 24.434], [3.079, 8.249, 22.85], [10.08, 1.748, 24.439], [6.581, 0.281, 23.047], [6.58, 1.746, 24.442], [8.511, 5.511, 19.642], [8.015, 1.976, 20.358], [8.33, 0.598, 24.865], [1.329, 9.663, 23.336], [3.079, 1.747, 24.443], [9.991, 8.265, 20.72], [4.695, 9.352, 21.262], [8.328, 8.294, 24.81], [3.121, 3.931, 20.429], [4.828, 8.292, 24.808], [8.331, 3.04, 24.812], [4.828, 4.409, 23.34], [6.58, 5.528, 23.049], [8.329, 4.415, 23.342], [3.869, 1.379, 13.901], [5.161, 7.128, 20.041], [3.196, 8.528, 18.913], [1.331, 8.292, 24.809], [4.83, 9.663, 23.336], [3.889, 0.632, 17.748], [4.104, 2.612, 17.904], [1.331, 5.851, 24.866], [10.475, 7.205, 17.162], [6.574, 3.002, 22.862], [6.173, 0.273, 13.318], [2.608, 6.373, 17.064], [8.407, 6.68, 14.792], [3.475, 7.472, 14.987], [3.495, 3.116, 16.078], [7.486, 3.509, 17.297], [2.231, 2.899, 18.754], [6.073, 2.216, 18.396], [1.184, 0.547, 17.107], [1.154, 2.651, 16.072], [2.111, 0.286, 19.172], [10.488, 6.027, 14.894], [1.258, 3.968, 21.231], [5.819, 10.114, 17.214], [0.564, 4.662, 16.653], [5.052, 3.25, 14.567], [9.228, 2.579, 16.034], [8.261, 5.606, 17.569], [0.917, 3.768, 14.144], [7.916, 8.279, 17.131], [1.811, 0.868, 12.57]]}, "structure_after_r2SCAN": {"cell_angstrom": [10.5, 10.5, 30.0], "elements": "O O Si O Si Si Si O O O O Si O O O O O O O Si O Si O Si O Si Si O O Si O Si O O O O O Si O O Si O Si Si O O Si O O O O Si Si O O O Si O Si O O O O O O O O Si O Si Si O Hf O O Hf O Hf O O Hf O Hf O O O O O Hf Hf O O Hf O O O O Hf O O Hf O O O O O O O Hf Hf O O O O Hf O Hf O Hf Hf O O Hf Hf Hf O O Hf O O Hf O Hf O O O O Hf O Hf O O O O O O La O Y O O O Y La La O La O Y O O O O Y", "tags": "01110001101101101001010101101101101111000100010111111011000110001001110122111111122221211221121121211211112212212122222112221121222221112211212111111111111111111111", "positions_angstrom": [[1.367, 3.552, 9.16], [-0.029, 2.11, 12.272], [6.793, 4.988, 9.715], [6.796, 5.164, 12.988], [2.68, 0.043, 7.365], [1.785, 3.06, 7.663], [7.221, 2.867, 6.048], [4.014, 9.61, 12.759], [8.939, 8.644, 10.926], [1.906, 1.447, 7.596], [6.301, 8.946, 11.313], [4.885, 8.529, 11.908], [5.672, 4.278, 8.752], [1.857, 6.532, 13.227], [5.067, 7.22, 12.869], [3.459, 10.0, 8.711], [4.333, 4.716, 12.971], [0.466, 3.497, 6.738], [2.461, 7.602, 8.69], [8.186, 1.476, 15.793], [6.526, 1.433, 5.647], [1.581, 6.103, 11.717], [8.234, 2.994, 7.401], [7.663, 9.608, 10.701], [9.153, 5.465, 6.671], [5.406, 5.683, 12.314], [7.554, 1.001, 13.034], [6.089, 9.77, 6.881], [7.968, 0.458, 11.563], [4.688, 0.096, 13.902], [8.081, 5.749, 8.989], [0.088, 8.726, 10.947], [0.768, 9.624, 12.05], [5.876, 3.805, 6.261], [9.864, 9.653, 16.047], [0.573, 7.145, 11.018], [5.822, 5.868, 10.729], [2.026, 3.856, 10.617], [10.291, 7.312, 7.984], [7.688, 7.738, 7.459], [4.943, 3.433, 7.572], [8.506, 0.778, 14.337], [8.811, 6.591, 7.792], [9.366, 3.856, 6.518], [3.839, 0.305, 6.217], [3.772, 8.193, 10.802], [5.399, 0.698, 6.613], [2.625, 2.58, 11.296], [9.146, 4.362, 12.948], [4.654, 9.67, 15.21], [2.693, 5.386, 10.717], [0.061, 3.562, 12.837], [7.701, 4.006, 12.342], [5.242, 8.067, 8.671], [7.551, 3.955, 10.733], [0.991, 0.961, 14.679], [3.756, 8.474, 9.242], [8.5, 3.417, 5.129], [6.584, 8.789, 8.049], [1.76, 9.006, 15.382], [0.766, 4.538, 11.626], [1.533, 9.385, 7.068], [3.312, 3.668, 7.362], [7.314, 9.8, 9.097], [6.168, 4.807, 15.935], [0.505, 9.265, 9.461], [5.182, 1.82, 7.804], [9.352, 8.711, 17.266], [7.157, 2.591, 12.932], [0.863, 10.285, 15.783], [1.046, 8.33, 8.247], [8.12, 0.784, 17.331], [8.142, 9.836, 23.365], [4.644, 0.771, 24.892], [7.911, 7.407, 20.629], [4.009, 6.683, 18.317], [9.613, 9.331, 18.811], [6.302, 8.672, 20.755], [5.139, 7.419, 16.801], [4.709, 4.591, 21.31], [8.398, 0.544, 19.4], [9.889, 5.704, 23.083], [1.137, 4.584, 23.369], [2.892, 0.448, 23.08], [2.89, 5.695, 23.074], [2.436, 6.208, 19.876], [9.892, 0.453, 23.072], [10.253, 1.335, 19.939], [3.063, 8.069, 20.781], [6.392, 7.171, 24.465], [1.14, 0.77, 24.893], [9.794, 4.322, 19.102], [0.817, 5.954, 18.226], [1.137, 3.212, 24.843], [1.219, 9.208, 21.076], [6.599, 10.002, 19.326], [4.636, 3.213, 24.847], [9.847, 3.153, 20.734], [2.889, 3.169, 22.887], [6.706, 4.627, 19.324], [7.037, 6.669, 16.227], [8.139, 6.023, 24.899], [4.137, 4.744, 18.641], [8.304, 9.842, 21.194], [10.241, 6.782, 19.809], [6.597, 1.952, 15.709], [9.89, 8.426, 22.886], [6.39, 8.424, 22.882], [6.011, 3.181, 20.468], [9.891, 7.174, 24.471], [4.641, 6.022, 24.888], [4.104, 2.416, 20.175], [9.892, 3.177, 22.885], [8.347, 4.515, 21.309], [2.892, 7.168, 24.462], [2.891, 8.421, 22.878], [9.892, 1.92, 24.467], [6.392, 0.452, 23.075], [6.392, 1.918, 24.47], [8.343, 5.698, 19.683], [7.846, 2.164, 20.39], [8.142, 0.77, 24.893], [1.141, 9.835, 23.364], [2.891, 1.918, 24.471], [9.813, 8.444, 20.743], [4.504, 9.522, 21.288], [8.14, 8.465, 24.838], [2.946, 4.118, 20.429], [4.64, 8.463, 24.836], [8.143, 3.212, 24.84], [4.64, 4.58, 23.368], [6.392, 5.699, 23.077], [8.141, 4.587, 23.37], [3.888, 1.464, 13.839], [4.994, 7.324, 20.048], [2.992, 8.687, 18.948], [1.143, 8.464, 24.837], [4.642, 9.834, 23.364], [3.786, 0.82, 17.793], [3.987, 2.806, 17.914], [1.143, 6.022, 24.894], [10.309, 7.388, 17.181], [6.386, 3.173, 22.889], [6.205, 0.227, 13.406], [2.446, 6.573, 17.078], [8.311, 6.775, 14.796], [3.373, 7.61, 15.004], [3.403, 3.236, 16.057], [7.412, 3.68, 17.34], [2.089, 3.075, 18.733], [5.947, 2.417, 18.399], [1.1, 0.668, 17.139], [1.064, 2.81, 16.134], [2.002, 0.469, 19.223], [10.405, 6.194, 14.906], [1.083, 4.134, 21.246], [5.722, 10.332, 17.219], [0.434, 4.831, 16.686], [4.987, 3.358, 14.571], [9.145, 2.739, 16.067], [8.103, 5.81, 17.609], [0.839, 3.892, 14.184], [7.763, 8.47, 17.074], [1.772, 0.941, 12.613]]}, "run_times": ["melt and quench of 2 cells with the learned potential PET-MAD, 64 runs (164 atoms): 2,555 to 6,030 s each on 4 vCPUs (AMD EPYC, Intel Xeon).", "r²SCAN relaxation, 128 runs (164 atoms): 91 to 1,056 s each on 16 vCPUs (AMD EPYC, Intel Xeon).", "HSE06 single point, 4 runs (164 atoms): 394 to 1,043 s each on 16 vCPUs (AMD EPYC, Intel Xeon)."]}